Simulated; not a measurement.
{"formula": "LaAg2SnGe", "space_group": "I4mm", "property": "optical response and colour of a metal", "method": {"name": "r²SCAN", "program": "dft", "known_error": "In our tests on 21 metals, its reflectance near 633 nm missed the measured one by 4 percentage points in the median, but by 19 to 28 in copper, TiN and AuAl₂, and in an earlier test by 38 in VN."}, "notes": ["The spectrum is that of independent particles, without local fields or spin–orbit coupling. The free electrons' damping isn't calculated, but taken as 0.1 eV. The transitions between bands are smeared by 0.1 eV, and their lifetimes, which would smooth peaks and dips, are left out.", "A reflectance is a flat surface's at normal incidence, and the colour is that of its mirror reflection in daylight. They and ε are means over polarisations. The film is free-standing and has that mean ε, and the sunlight is AM1.5G. The sphere is far smaller than the wavelength, and a value for a range is a mean over photon energy. The dip is the lowest clear local minimum from 390 to 750 nm, and its place is only rough.", "r²SCAN puts the filled d bands of Ag too high, so any transitions from them begin too low, in a true metal by some tenths of an eV. r²SCAN misplaces the f levels of La, so the transitions from or to them are unreliable.", "The lowest plasmon is taken as the first energy at which ε₁ rises through zero with an ε₂ under 2, or under 5 if that zero is sharp. The strongest peak of energy loss can lie far higher. Over 8 eV ε₁ often grazes zero, so the plasmon can be many eV wide, and another zero could have counted. Its energy hasn't been tested against measurement."], "values": {"unscreened_plasma_energy_of_free_electrons_eV": 4.03, "least_unscreened_plasma_energy_over_polarisations_eV": 3.67, "polarisation_of_plasmon_and_onset": "across c", "lowest_plasmon_eV": 12.23, "interband_onset_eV": 0.33, "reflectance_percent": {"450 nm": 51, "550 nm": 51, "633 nm": 48, "650 nm": 48}, "permittivity_at_633_nm": {"ε1": 4.0, "ε2": 16}, "dip_in_reflectance": {"wavelength_nm": 700, "reflectance_percent": 46}, "interband_ε2": {"0.5 eV": 8.7, "0.75 eV": 43, "1 eV": 41, "1.25 eV": 25, "1.5 eV": 18, "2 eV": 16, "3 eV": 14, "5 eV": 8.8}, "colour_CIELAB": {"L*": 76, "a*": -1, "b*": 0, "C*": 1}, "sunlight_absorbed_by_an_opaque_piece_percent": 46, "daylight_through_a_10_nm_film_percent": 26, "width_of_hyperbolic_range_eV": 0.04, "absorption_of_a_small_sphere_in_water_um2_per_um3": {"400 to 700 nm": 15, "700 to 1350 nm": 6.9}, "mean_interband_ε2_from_800_to_2500_nm": 30}, "structure": {"cell": {"a": 4.464, "c": 11.438}, "sites": [["La", "2a", 0, 0, 0], ["Ag", "4b", 0, 0.5, 0.2339], ["Sn", "2a", 0, 0, 0.3779], ["Ge", "2a", 0, 0, 0.608]], "relaxed_in": "r²SCAN", "starting_structure": "a calculated one from the Open Quantum Materials Database"}, "ground_state": {"method": "r²SCAN", "program": "dft", "energy_above_hull_meV_per_atom": 11, "magnetic_order": "none"}, "notes_on_the_results": {"notes": ["The free electrons' plasma energy is 4.03 eV (4.2 across c and 3.7 along c). The plasmon is given for light polarised across c, where the crystal conducts best. That polarisation's ε₁ first rises through zero at 0.63 eV, but with an ε₂ of 24 that is too damped to count as a plasmon. The lowest zero that is sharp, or has little loss, is the plasmon at 12.23 eV.", "Up to 8 eV, the mean ε₂ of the transitions between bands has a local peak of 47 at 0.9 eV. For light polarised across c, the ε₂ of the transitions between bands first reaches 1 at 0.33 eV. A clear window, in which it stays under 1 just above the plasmon, is looked for only where the plasmon lies under 5 eV.", "At 633 nm, by axis, ε is 9.2 + 14i across c and −6.3 + 19i along c. Depending on the polarisation, it reflects 42% across c and 60% along c, a contrast of 18 points.", "The absorption of a small sphere of it in water has no strong, clear peak between 0.5 and 5 eV, but rises to 59 μm² per μm³ by 5 eV. The sphere's plasmon needs ε₁ near −3.5 and a small ε₂.", "From 1.48 eV to 2.87 eV, ε₁ is negative for one polarisation and positive for another, and that is the widest of several such stretches. But to count as hyperbolic it has to be larger in size than ε₂ in both, and no such range is 0.05 eV wide. Within that stretch it comes nearest at 1.68 eV, where ε is 4.4 + 11i across c and −9.1 + 24i along c."]}, "run_times": {"this_property": ["r²SCAN single point with independent-particle optics (5 atoms, 512 k-points, 84 bands, k·p interpolation between the k-points): 52 s on 4 vCPUs (AMD EPYC)."]}}